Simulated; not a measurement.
{"formula": "GaSb", "crystal": "GaSb", "space_group": "F-43m", "property": "how much a point defect lowers the lattice thermal conductivity", "of": {"defect": "Mn on Ga's site", "site": "4a (0, 0, 0)", "charge": -1, "unpaired_electrons": 5, "guest's_distance_from_that_site_in_r²SCAN_Å": 0.0, "masses_amu": {"Mn": 54.9, "Ga": 69.7}, "1e20_per_cm3_as_percent_of_the_atoms": 0.29}, "series": ["Defects on Ga's site in GaSb, at a charge of −1, as scatterers of heat", "Mn on Ga's site in GaSb, at each charge, as a scatterer of heat", "Mn on Ga's site in different crystals, at a charge of −1, as a scatterer of heat"], "method": {"programs": "VASP 6.6.1 for the forces, phono3py 4.13 for three-phonon scattering and the Boltzmann equation, FourPhonon 1.3 for four-phonon scattering, and our own scripts for the sum over the three lowest branches, isotope scattering (by Tamura's formula), relaxations, force constants and T-matrix", "steps": ["The defect's spin and starting structure were taken from a separate search of ours in VASP, among several structures. By that search's energies in r²SCAN+rVV10, set against HSE06's band edges, this is its stable charge for Fermi levels from 0.12 to 0.88 eV above the valence-band top, in a gap of 0.88 eV.", "It was relaxed in r²SCAN in supercells of 64 and 216 sites, and from r²SCAN's structure in HSE06 and in PBEsol in 64, each at that method's own lattice constants, in a uniform background charge, with its spin held. Since one k-point can distort a defect in the small supercell, r²SCAN relaxed it there with 4 symmetric ones, and the force that one alone then leaves was taken out of the other two methods' relaxations. Its distances and stretching constants are given for the large supercell in r²SCAN, and for the small one in the other two. ", "In each of those, force constants were calculated for the guest and its first neighbours, and for any far-moved or spin-bearing atoms and their neighbours, by moves of ±0.02 Å, with symmetry used for equivalent atoms. In r²SCAN's small supercell that was done for the nearest 17 atoms, out to about the second neighbours, and every method takes the outer ones' part from there. HSE06 and PBEsol take the change from the small supercell to the large one from r²SCAN. Further out, to about 12 Å, the change in the force constants comes from the defect's strain and the pure crystal's third-order constants.", "Each phonon's rate of scattering is the T-matrix's, which holds to all orders for one defect in an endless crystal (after Mingo and others, 2010). It's averaged over the defect's orientations, multiplied by the concentration, and added to the phonon's other rates. A rate that is given for a frequency is a weighted mean over the phonons within about 12% of it, each scaled to it as the fourth power (or within about 20% and as the square, for the pure crystal's). So near a sharp resonance it can be far from the rate at that very frequency. Mass and bonds interfere, so their separate parts don't add up to the whole. A resonance here is a frequency at which one scattering channel's phase shift rises through an odd multiple of π/2, where that channel scatters as strongly as it can. It may be sharp or very broad, and is counted only if the shift goes on by at least 0.1π before it falls back. The shifts are found with the crystal's spectrum smoothed over about 0.2% of its highest frequency, so a resonance that needs a sharper feature of that spectrum, such as a flat band's edge, isn't counted. In 200 tests on coarser grids of frequencies and wavevectors, 96% gave the same result within 3%. In the others the lowest resonance moved by up to 60%, or was found on only one grid.", "The pure crystal was relaxed in each method, at 0 K and with no thermal expansion. HSE06's was relaxed in r²SCAN with the hybrid's change in the forces and stress added, as found in a supercell of 64 atoms.", "Its harmonic force constants come from moving each atom by ±0.02 Å, in r²SCAN in a supercell of 216 atoms. HSE06's and PBEsol's are those, plus the method's own difference from r²SCAN in 64 atoms. Each supercell has one k-point, away from Γ, and a cutoff of 420 eV. The host's Ga has its d shell in the PAW core. The dipoles' long-range part has VASP's Born charges in PBEsol, and the electronic permittivity in r²SCAN from our DFT code. It's multiplied by 1.07 in HSE06 and 0.92 in PBEsol, as fitted to their distant force constants.", "Its third- and fourth-order constants were fitted to the forces in small, randomly shaken supercells, in r²SCAN and in PBEsol. HSE06 has no fit of its own. It takes r²SCAN's, with the third order multiplied by 1.07, the ratio of the two methods' cubic forces in one shaken supercell.", "The conductivity is the lattice's alone, with three-phonon, four-phonon and natural isotope scattering, and is a mean over directions unless one is named. Relaxation times were summed over a mesh of 29,791 wavevectors, except in the three lowest branches, which our own script summed over 6,000 distinct ones that crowd towards Γ. There the three- and four-phonon rates are interpolated, with the three-phonon ones near Γ calculated on meshes two and four times as fine. For longer waves than were calculated, both are taken to fall as the square of the frequency. What the full solution of the Boltzmann equation adds to the relaxation times' result was taken from a mesh of 9,261 wavevectors, and the tunnelling between branches was added."], "known_error": "This method missed our pass mark against measurements at 300 K. For 11 impurities that give few free carriers, r²SCAN's added thermal resistivity is typically off by a factor of 1.6, either way, where the mark was 1.5. The worst three are off by 2.5 to 3, and the conductivity itself typically by 22%. Of 21 pairs of their samples that differ clearly, 15 are in the right order. A twelfth impurity gave no result. It's much worse for dopants that give free carriers. For five in Si, 3C-SiC and GaN, the measured added resistivity is typically four times r²SCAN's, and can be far more, probably because the carriers' own scattering is left out. So these values aren't those of a crystal with that many free carriers. The change in the force constants is cut off beyond the nearest atoms, in every method alike. Against r²SCAN's own forces for a frozen sound wave, on ten dopants, that put the bonds' part of the scattering off by about 10% in the middle of the acoustic band, and by a typical factor of 1.5 (2.7 at worst) at the lowest frequencies tested, either way. Against published calculations of 12 defects, r²SCAN's added resistivity is within 40% for nine. For three shallow dopants it's about two to four times smaller than theirs, which we haven't explained."}, "results": {"r²SCAN": {"mean_conductivity_at_300_K_without_free_carriers_W_per_m_K": {"pure": 36.0, "1e17 per cm³": 35.9, "1e18 per cm³": 35.6, "1e19 per cm³": 33.0, "1e20 per cm³": 22.4, "1e21 per cm³": 9.95}, "defects_per_cm3_that_lower_it_by": {"a tenth": 1.2e+19, "half": 2.1e+20}, "with_1e20_defects_per_cm3": {"fall_at_300_K_percent": 38, "added_thermal_resistivity_at_300_K_m_K_per_kW": 17, "conductivity_at_300_K_with_part_of_the_scattering_W_per_m_K": {"the change of mass alone": 35.4, "the change of the bonds alone": 22.1}, "other_conductivities_W_per_m_K": {"at 200 K": {"pure": 58.8, "with_defects": 31.3}, "at 400 K": {"pure": 25.2, "with_defects": 17.4}, "at 600 K": {"pure": 15.2, "with_defects": 11.8}, "with boundaries that limit free paths to 20 nm, at 300 K": {"pure": 4.6, "with_defects": 3.89}, "with boundaries that limit free paths to 100 nm, at 300 K": {"pure": 11.0, "with_defects": 8.01}, "with boundaries that limit free paths to 1000 nm, at 300 K": {"pure": 23.4, "with_defects": 14.9}}, "below_which_half_of_the_heat_is_carried_by_relaxation_times_at_300_K": {"frequency_THz": {"pure": 1.2}, "free_path_nm": {"pure": 530}}, "mean_scattering_rates_of_phonons_at_300_K_per_ns": {"0.5 THz": {"by_the_defects": 0.082, "by_their_mass_alone": 0.00086, "by_their_bonds_alone": 0.082, "in_the_pure_crystal": 1.8}, "1 THz": {"by_the_defects": 2.4, "by_their_mass_alone": 0.019, "by_their_bonds_alone": 2.4, "in_the_pure_crystal": 2.5}, "1.5 THz": {"by_the_defects": 35, "by_their_mass_alone": 0.3, "by_their_bonds_alone": 42, "in_the_pure_crystal": 15}, "2 THz": {"by_the_defects": 29, "by_their_mass_alone": 1.1, "by_their_bonds_alone": 31, "in_the_pure_crystal": 44}, "3 THz": {"by_the_defects": 2.8, "by_their_mass_alone": 0.13, "by_their_bonds_alone": 2.5, "in_the_pure_crystal": 50}}}, "lowest_resonance": "none up to 3.3 THz, below which over 90% of the pure crystal's heat is carried", "the_guest's_neighbours": [{"to": "4 Sb", "distance_Å": 2.68, "stretching_constant_eV_per_Å2": 5.0}], "Ga's_neighbours_in_the_pure_crystal": [{"to": "4 Sb", "distance_Å": 2.66, "stretching_constant_eV_per_Å2": 5.1}], "principal_stiffnesses_against_moving_that_atom_alone_eV_per_Å2": {"Mn": [7.1, 7.1, 7.1], "Ga in the pure crystal": [7.9, 7.9, 7.9]}}, "PBEsol": {"mean_conductivity_at_300_K_without_free_carriers_W_per_m_K": {"pure": 29.6, "1e17 per cm³": 29.5, "1e18 per cm³": 29.2, "1e19 per cm³": 26.4, "1e20 per cm³": 17.4, "1e21 per cm³": 8.08}, "defects_per_cm3_that_lower_it_by": {"a tenth": 9.2e+18, "half": 1.8e+20}, "with_1e20_defects_per_cm3": {"fall_at_300_K_percent": 41, "added_thermal_resistivity_at_300_K_m_K_per_kW": 24, "conductivity_at_300_K_with_part_of_the_scattering_W_per_m_K": {"the change of mass alone": 29.1, "the change of the bonds alone": 17.2}, "other_conductivities_W_per_m_K": {"at 200 K": {"pure": 49.8, "with_defects": 24.5}, "at 400 K": {"pure": 20.4, "with_defects": 13.4}, "at 600 K": {"pure": 11.8, "with_defects": 8.95}, "with boundaries that limit free paths to 20 nm, at 300 K": {"pure": 4.13, "with_defects": 3.41}, "with boundaries that limit free paths to 100 nm, at 300 K": {"pure": 9.46, "with_defects": 6.55}, "with boundaries that limit free paths to 1000 nm, at 300 K": {"pure": 19.6, "with_defects": 11.5}}, "below_which_half_of_the_heat_is_carried_by_relaxation_times_at_300_K": {"frequency_THz": {"pure": 1.2}, "free_path_nm": {"pure": 420}}, "mean_scattering_rates_of_phonons_at_300_K_per_ns": {"0.5 THz": {"by_the_defects": 0.14, "by_their_mass_alone": 0.001, "by_their_bonds_alone": 0.14, "in_the_pure_crystal": 1.9}, "1 THz": {"by_the_defects": 5.6, "by_their_mass_alone": 0.028, "by_their_bonds_alone": 5.8, "in_the_pure_crystal": 3.7}, "1.5 THz": {"by_the_defects": 45, "by_their_mass_alone": 0.57, "by_their_bonds_alone": 48, "in_the_pure_crystal": 24}, "2 THz": {"by_the_defects": 33, "by_their_mass_alone": 0.91, "by_their_bonds_alone": 35, "in_the_pure_crystal": 53}, "3 THz": {"by_the_defects": 4.2, "by_their_mass_alone": 0.14, "by_their_bonds_alone": 4.0, "in_the_pure_crystal": 98}}}, "lowest_resonance": "none up to 2.6 THz, below which over 90% of the pure crystal's heat is carried", "the_guest's_neighbours": [{"to": "4 Sb", "distance_Å": 2.62, "stretching_constant_eV_per_Å2": 5.3}], "Ga's_neighbours_in_the_pure_crystal": [{"to": "4 Sb", "distance_Å": 2.65, "stretching_constant_eV_per_Å2": 5.1}], "principal_stiffnesses_against_moving_that_atom_alone_eV_per_Å2": {"Mn": [7.3, 7.3, 7.3], "Ga in the pure crystal": [7.7, 7.7, 7.7]}}}, "structure": {"host": {"cell_in_Å": {"r²SCAN": {"a": 6.136}, "PBEsol": {"a": 6.127}}, "sites_in_r²SCAN": [["Ga", "4a", 0.0, 0.0, 0.0], ["Sb", "4c", 0.25, 0.25, 0.25]], "starting_structure": "a calculated one from the Materials Project"}, "the_guest's_place_in_r²SCAN_as_fractions_of_the_cell": [0.0, 0.0, 0.0], "nearby_atoms_in_r²SCAN_in_Å_from_the_guest_with_x_along_a_and_y_in_the_plane_of_a_and_b": [["Mn", 0.0, 0.0, 0.0], ["Sb", 1.55, 1.55, 1.55], ["Sb", -1.55, -1.55, 1.55], ["Sb", -1.55, 1.55, -1.55], ["Sb", 1.55, -1.55, -1.55], ["Ga", 3.07, 3.07, 0.03], ["Ga", -3.07, -3.07, 0.03], ["Ga", -3.07, 0.03, -3.07], ["Ga", -0.03, 3.07, -3.07], ["Ga", 3.07, 0.03, 3.07], ["Ga", -0.03, -3.07, 3.07], ["Ga", 3.07, -3.07, -0.03], ["Ga", 0.03, -3.07, -3.07], ["Ga", 3.07, -0.03, -3.07], ["Ga", -3.07, 3.07, -0.03], ["Ga", -3.07, -0.03, 3.07], ["Ga", 0.03, 3.07, 3.07]]}, "notes": {"on all the methods": ["These values are for this defect alone, spread at random, with no clusters or precipitates. The higher concentrations may be far more than the crystal can dissolve.", "A charged defect comes with free carriers or with other defects that balance its charge, and their own scattering is left out, as is any heat that carriers conduct. For a shallow dopant, the free carriers can scatter more than the dopant does.", "The charge's pull on the ions is included only within the supercell. In 16 tests in r²SCAN, carrying it on to 11 Å by Coulomb's law typically raised the added resistivity by about 10% (from −4 to +21%), so it's probably a little low here, unless other charges screen that pull. The rates at the lowest frequencies typically rose by half, and at most nearly threefold, while some others fell. In 56 more tests it moved the lowest resonance by over 10% in about a tenth, and at most by a factor of two.", "Scattering by the defect's spin, or by its hopping between equivalent distortions, is left out.", "Spin–orbit coupling is left out.", "In r²SCAN, the added resistivity at 1e20 per cm³ changes by 1.3% without the finest mesh of wavevectors, by relaxation times, and by 6.8% if the second neighbours' own force constants come from the strain alone.", "The pure crystal's band gap closes, or nearly so, at Γ in PBEsol. The supercells' k-points avoid Γ, and have a gap.", "The pure crystal's own force constants and scattering rates were calculated once beforehand, in 258 core-hours, which the runs below leave out.", "VASP prints its BRMIX warning once in a charged cell's first, rough run, since that starts from neutral atoms' density. That one is harmless."], "on r²SCAN": ["Left free, it lost some of the symmetry of r²SCAN's structure in the small supercell, but gained under 1 meV by that. The single k-point lacks that symmetry too and is the likely cause, so it was relaxed again with the symmetry held, and that is the structure used."], "on HSE06": ["Left free, it lost some of the symmetry of r²SCAN's structure in the small supercell, but gained under 1 meV by that. The single k-point lacks that symmetry too and is the likely cause, so it was relaxed again with the symmetry held, and that is the structure used."], "on PBEsol": ["Left free, it lost some of the symmetry of r²SCAN's structure in the small supercell, but gained only 1 meV by that. The single k-point lacks that symmetry too and is the likely cause, so it was relaxed again with the symmetry held, and that is the structure used."]}, "run_times": ["r²SCAN relaxation in VASP, 4 runs (64 to 216 atoms): 1,285 to 3,694 s each on 32 vCPUs (AMD EPYC, Intel Xeon).", "r²SCAN relaxation in VASP (64 atoms): 436 s on 16 vCPUs (Intel Xeon).", "r²SCAN force constants in VASP (64 atoms): 1,418 s on 16 vCPUs (Intel Xeon).", "the change in the force constants, and the supercell's stability, 4 runs: 1 to 3 s each on 4 vCPUs (AMD EPYC).", "r²SCAN force constants in VASP, 2 runs (216 atoms): 3,201 to 4,793 s each on 32 vCPUs (AMD EPYC, Intel Xeon).", "the T-matrix, and the Boltzmann equation in phono3py, 3 runs: 266 to 414 s each on 16 vCPUs (AMD EPYC, Intel Xeon).", "the scattering's phase shifts, for any resonances, 3 runs: 78 to 89 s each on 16 vCPUs (AMD EPYC, Intel Xeon).", "HSE06 relaxation in VASP, 2 runs (64 atoms): 716 to 968 s each on 32 vCPUs (AMD EPYC).", "HSE06 single point, with the orbitals' phases, in VASP (64 atoms): 454 s on 32 vCPUs (Intel Xeon).", "HSE06 force constants in VASP (64 atoms): 2,605 s on 32 vCPUs (Intel Xeon).", "PBEsol relaxation in VASP, 2 runs (64 atoms): 242 to 262 s each on 16 vCPUs (AMD EPYC).", "PBEsol force constants in VASP (64 atoms): 543 s on 16 vCPUs (Intel Xeon)."]}